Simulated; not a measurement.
{"formula": "Ag(AsF6)2", "space_group": "P-1", "property": "relaxed structure and formation energy", "method": {"name": "r²SCAN+rVV10", "program": "dft", "known_error": "On layered crystals in our tests, it missed measured formation enthalpies by 0.08 eV per atom and volumes by 1.9% on average; but in 131 F-rich crystals, r²SCAN+rVV10, mostly without a U, made every volume smaller than the measured one, by 6% on average. Its competing phases and elements may have used any of our builds. Put on one zero, their energies agreed within 0.13 meV per atom in nine of ten, but about one magnetic run in fifty ended in another state."}, "notes": ["A learned potential took the relaxation's first steps, and DFT finished it. No distortion of lower symmetry was looked for, except any that an order of spins or orbitals brings, so the crystal may be unstable against one.", "The hull is built from a list of measured and predicted phases of these elements, in the same method. Most of those were relaxed by a learned potential and then loosely by DFT, which in a few left the potential's cell as it was.", "In our tests the cohesive energies of 22 transition metals missed by 0.4 eV per atom on average, and a compound carries its elements' errors in proportion.", "A label such as F1 counts that element's sites, in the structure's order.", "The formation energy is relative to fcc Ag, grey As and F₂ molecules.", "Our list of phases has no other structure of this formula, so none was compared.", "Without a U, the gap in r²SCAN+rVV10 of a compound with moments on an open d shell can be several times too narrow.", "r²SCAN+rVV10 can choose the wrong magnetic order, or give one to a crystal that really has none."], "caution": "Some of these results are doubtful; see the notes after them.", "structure": {"cell": {"a": 4.98, "b": 5.142, "c": 8.286, "alpha": 75.84, "beta": 88.8, "gamma": 67.5}, "sites": [["Ag", "1a", 0, 0, 0], ["As", "2i", 0.2451, 0.5225, 0.7332], ["F", "2i", 0.1174, 0.271, 0.2671], ["F", "2i", 0.1862, 0.2899, 0.6383], ["F", "2i", 0.2154, 0.2889, 0.9359], ["F", "2i", 0.2946, 0.7476, 0.5606], ["F", "2i", 0.3119, 0.7319, 0.8654], ["F", "2i", 0.3842, 0.688, 0.2285]], "relaxed_in": "r²SCAN+rVV10", "before_relaxation": {"source": "a guess, made by putting other elements into another crystal's structure, and relaxing or resizing it with learned potentials", "space_group": "P-1", "cell": {"a": 5.087, "b": 5.263, "c": 8.523, "alpha": 76.25, "beta": 88.35, "gamma": 66.26}, "sites": [["Ag", "1a", 0, 0, 0], ["As", "2i", 0.2435, 0.5101, 0.737], ["F", "2i", 0.1184, 0.2945, 0.2625], ["F", "2i", 0.2038, 0.2775, 0.6416], ["F", "2i", 0.2192, 0.2752, 0.9325], ["F", "2i", 0.2843, 0.738, 0.5716], ["F", "2i", 0.2953, 0.7199, 0.8689], ["F", "2i", 0.3874, 0.6884, 0.2254]]}}, "values": {"formation_energy_eV_per_atom": -2.114, "energy_above_hull_meV_per_atom": 0, "cohesive_energy_eV_per_atom": 3.44, "band_gap_eV": 1.13, "gap_is_direct": true, "least_direct_gap_eV": 1.13, "density_g_per_cm3": 4.26, "volume_Å3_per_atom": 12.63, "magnetic_order": "ferromagnetic", "kind_of_order_is_decided_in_this_method": false, "net_moment_μB_per_formula_unit": 1.0, "dimensions_of_bonding": 2, "is_polar": false, "nearest_neighbours_Å": {"As–F": 1.69, "Ag–F": 2.11}, "neighbours": {"Ag": "6 F (2 at 2.11, 2 at 2.14 and 2 at 2.48 Å) [AgF₆ octahedron, uneven bonds, angles 80 to 100°]", "As": "6 F at 1.69 to 1.85 Å [AsF₆ octahedron, angles 83 to 98°]", "F1, F2 and F4": "1 As at 1.69 to 1.71 Å", "F3 and F5": "1 As at 1.83 to 1.85 Å and 1 Ag at 2.11 to 2.14 Å (As–F–Ag 127 to 132°)", "F6": "1 As at 1.73 Å and 1 Ag at 2.48 Å (As–F–Ag 142°)"}, "lowest_mixture_of_other_formulas": [{"formula": "Ag(AsF6)F", "space_group": "Pnma", "share_of_atoms": 0.6, "formation_energy_eV_per_atom": -1.992, "structure_is_from": "the Materials Project"}, {"formula": "AsF5", "space_group": "P6_3/mmc", "share_of_atoms": 0.4, "formation_energy_eV_per_atom": -2.247, "structure_is_from": "the Materials Project"}], "energy_above_that_mixture_meV_per_atom": -19}, "notes_on_the_results": {"notes": ["The lowest orders that were compared lie within 1 meV per magnetic atom of each other, so in this method the crystal would order only below about 10 K, if at all, unless other pairs of spins couple more strongly.", "Through its 6 F, Ag shares corners with 6 As. Through its 6 F, As shares corners with 3 Ag.", "The strongest bonds, judged by their lengths, form layers, and the shortest contact between those is F–F at 2.84 Å.", "The magnetic order is undecided, since the lowest states are too close to rank with confidence.", "The band gap is direct, at the zone-boundary point k = (0.5, 0.5, 0). Both edges of the gap belong to the minority spin. The valence bands are as high at the zone-boundary point k = (0.5, 0.5, 0.5), to within 0.01 eV. Here k is in the reciprocal axes of the conventional cell."]}, "run_times": {"relaxation_and_ground_state": ["The learned potential PET-MAD, first guess at the structure, which DFT may not use (15 atoms): 11 s on 4 vCPUs (Intel Xeon).", "r²SCAN+rVV10 single point, 13 runs (spin-polarised): from 6 s (15 atoms, 60 k-points, light settings) to 12 s (30 atoms, 32 k-points, light settings) on 16 vCPUs (AMD EPYC), summing to 1.8 min.", "r²SCAN+rVV10 single point (15 atoms, 60 k-points, light settings): 10 s on 4 vCPUs (AMD EPYC).", "r²SCAN+rVV10 relaxation, 3 runs (spin-polarised): from 17 s (15 atoms, 48 k-points, 10 steps) to 32 s (30 atoms, 108 k-points, 2 steps) on 16 vCPUs (AMD EPYC), summing to 70 s.", "r²SCAN+rVV10 single point with band energies, 2 runs (15 atoms, 216 k-points, spin-polarised): 28 s (bands at 194 k-points) and 38 s (bands at 46 k-points) on 16 vCPUs (AMD EPYC).", "Together these used 67 vCPU-minutes."]}}